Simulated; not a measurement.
{"formula": "Ta2RhC", "space_group": "R-3m", "property": "Bader charges", "method": {"name": "r²SCAN, with Bader's analysis of the density", "program": "our DFT code", "known_error": "In our tests on over 100 crystals, our DFT code's and VASP's mean charges of an element differed by 0.01 e in the median, and by about 0.3 e at most, in perchlorates, where our DFT code's match a calculation with all the electrons."}, "notes": ["A Bader charge is not an oxidation state: in a salt it's usually smaller, and in an alloy it also counts how the atoms share the space.", "Our own script averages the atoms' charges, and gives any maximum of the density on a bond between two like atoms of a non-metal or metalloid to those atoms.", "Electrons between the atoms, as in an electride, count as an atom's unless the density has a maximum there.", "The values leave out spin–orbit coupling."], "structure": {"cell": {"a": 3.067, "c": 20.349}, "sites": [["Ta", "6c", 0, 0, 0.2283], ["Rh", "3a", 0, 0, 0], ["C", "3b", 0, 0, 0.5]], "relaxed_in": "r²SCAN", "starting_structure": "a calculated one from the Alexandria database"}, "values": {"mean_charges_e": {"Ta": 1.54, "Rh": -1.06, "C": -2.01}, "mean_basin_volumes_Å3": {"Ta": 12.6, "Rh": 19.4, "C": 10.7}}, "ground_state": {"method": "r²SCAN", "program": "our DFT code", "energy_above_hull_meV_per_atom": 114, "magnetic_order": "none"}, "run_times": {"this_property": ["Our DFT code, r²SCAN single point with Bader charges (4 atoms, 4,624 k-points): 39 s on 4 vCPUs (Intel Xeon)."]}}